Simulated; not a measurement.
{"step": "MoF2* → MoF* + F*", "face": "Mo(111)", "about": "Part of a network of reactions for the thermal atomic layer deposition of Mo on itself. The slab was cut from the crystal at rev-vdW-DF2's lattice (a = 3.149 Å), and is 9.7 Å thick, with its lowest 50% of atoms held. In rev-vdW-DF2 its surface energy is 8% above that of the lowest face that was tried, (110). In rev-vdW-DF2's tests of this slab with Cl, CO and an adatom, a finer k-mesh than the energies' moved an energy of adsorption by up to 0.03 eV (1.5%), a wider cell (where the site was the same) by 0.010 eV (0.6%), and more held layers by 0.06 eV (3.7%), where the percentages are of those energies' mean size.", "method": "Plane-wave PAW DFT in our DFT code. rev-vdW-DF2 made the structures and vibrations, from starts that learned potentials proposed, and r²SCAN+rVV10, optB88-vdW and RPBE are single points on those structures. optB88-vdW is close kin to rev-vdW-DF2, so their agreement shows little, and RPBE has no dispersion, so it binds large fragments too weakly. A star marks what is adsorbed. Each fragment is alone in its cell on a clean face, where a film that grows is crowded and rough. Energies are electronic, with no zero-point energy unless they say so. The slab is Mo84, with its lowest 42 atoms held, in a cell of 1.20 nm² by 25 Å, with a dipole correction. Its k-mesh is 2×2 shifted for structures and 3×3 shifted for energies, which are extrapolated from a Gaussian smearing of 0.2 eV. Each energy had a search for lower electronic states. rev-vdW-DF2's also tested for a magnet, and the other methods have spin only where it found one. Wavenumbers are with the slab held still, so by the reduced mass the stretch of a bond to one of its atoms is too low, by up to about half where that atom is much the lighter. Reactants and products are each at their lowest found, and apart, from runs that aren't among those timed here. Atoms count as bonded within 1.22 times the sum of their covalent radii plus 0.1 Å, and hollows of different stacking aren't told apart.", "search": "The learned potential PET-MAD began 18 scans and 40 guesses with the bonds half made, and refined the lowest, which it also tried at 24 other places. Another learned potential climbed from 32 copies of the lowest tops. DFT tried 3 of the lowest paths, and a lower one may exist. Moves between sites and conformers are taken to be faster than the step. One calculator jumped between all these structures, which is the likely cause of any warning on its trajectory's energy.", "known_errors": ["Against 15 barriers of small molecules on Ru, Rh, Ir and NiAl, derived from measurements (three are those of functionals that match molecular beams, one of them RPBE), the mean absolute error was 0.41 eV (46% of the mean size) in rev-vdW-DF2, 0.50 (55%) in r²SCAN+rVV10, 0.35 (39%) in optB88-vdW and 0.16 (18%) in RPBE. On average rev-vdW-DF2 put the 7 from the gas 0.56 eV (77%) too low, the 5 splittings on the surface 0.29 eV (31%) too low and the 3 recombinations 0.28 eV (22%) too high. In rev-vdW-DF2, 29 differences between them of over 0.2 eV (0.87 on average) were 58% off, and 86% had the right sign. So rev-vdW-DF2 missed our pass mark (0.2 eV and 25%, with differences under 50% off and 85% right in sign). RPBE met it. Trends between faces are barely tested. No measured case had a halogen, a precursor or a large ligand, or was on Mo or a silicide.", "In all 26 whole reactions that were checked against tabulated enthalpies (of metal halides, carbonyls and RuO₄), all four methods put the way from the gaseous precursor to the film too far uphill, by a mean 1.6 to 1.9 eV a molecule (47% to 57% of the mean size). Their spread doesn't show this error, and how it's shared among the steps is unknown.", "A random 162 steps were searched again on PET-MAD alone, about three times as hard and from another seed. In rev-vdW-DF2 its top was over 0.1 eV lower (about 14% of a typical barrier) in 24, and that much higher in 11. Only 10 of the lower ones were converged saddles that lead to the products, and those were at most 0.5 eV lower.", "As a test of the program alone, VASP made r²SCAN+rVV10 single points on the same structures for 1099 steps of smaller fragments without spin. Its barriers differed from our DFT code's by a mean 0.004 eV (0.6% of their mean size), and by at most 0.03."], "outcome": "The top is a saddle that was converged on DFT's forces, with a negative curvature along its mode. DFT relaxations from its two sides gave the structures before and after it. Those could stop at 0.05 eV/Å, so either may be a shelf and no true minimum.", "top_above_the_reactants_eV": {"rev-vdW-DF2": 0.29, "r²SCAN+rVV10": 0.38, "optB88-vdW": 0.28, "RPBE": 0.21, "range": "0.17 eV, 59% of their mean size (0.10 eV without RPBE)"}, "reaction_energy_eV": {"rev-vdW-DF2": 0.12, "r²SCAN+rVV10": 0.23, "optB88-vdW": 0.1, "RPBE": 0.02, "range": "0.21 eV, 179% of their mean size (0.13 eV without RPBE)", "signs": "too near zero to tell"}, "rates": {"about": "By transition-state theory, at kT/h over the highest in free energy of the top and the two sides, with no tunnelling, diffusion or count of equivalent paths. Where two fragments meet, a constant is per site, and is to be multiplied by both coverages. The adsorbate's atoms vibrate harmonically on a rigid slab, with imaginary modes and those under 50 cm⁻¹ raised to that, which understates the entropy of what is loosely bound.", "°C": [200, 300, 400], "forward": {"rev-vdW-DF2_zero_point_change_to_the_top_eV": -0.01, "rev-vdW-DF2_prefactor_over_the_top_at_300_°C_per_s": "7.1e+12", "log10_rate_constant_per_s": {"rev-vdW-DF2": [9.8, 10.4, 10.8], "r²SCAN+rVV10": [8.9, 9.6, 10.1], "optB88-vdW": [10.0, 10.5, 10.9], "RPBE": [10.7, 11.1, 11.4], "range": [1.8, 1.5, 1.3], "range_without_RPBE": [1.1, 0.9, 0.8]}}, "backward": {"rev-vdW-DF2_zero_point_change_to_the_top_eV": -0.01, "rev-vdW-DF2_prefactor_over_the_top_at_300_°C_per_s": "2.3e+12", "log10_rate_constant_per_s": {"rev-vdW-DF2": [10.6, 10.9, 11.1], "r²SCAN+rVV10": [10.8, 11.1, 11.3], "optB88-vdW": [10.5, 10.8, 11.1], "RPBE": [10.4, 10.7, 11.0], "range": [0.4, 0.4, 0.3], "range_without_RPBE": [0.3, 0.3, 0.2]}}}, "in_rev-vdW-DF2": {"apart": {"MoF2*": "Mo to 7 Mo; F to 1 Mo (×2)", "MoF*": "Mo to 7 Mo; F to 1 Mo", "F*": "F to 1 Mo"}, "along_the_path": {"before": {"eV_against_the_top_on_the_structures_mesh": -0.3, "parting_Mo1–F3_Å": 2.14, "bonded": "Mo to 7 Mo; F to 1 Mo (×2)"}, "top": {"eV_against_the_top_on_the_structures_mesh": 0.0, "parting_Mo1–F3_Å": 3.2, "bonded": "Mo to 7 Mo; F to 1 Mo (×2)"}, "after": {"eV_against_the_top_on_the_structures_mesh": -0.27, "parting_Mo1–F3_Å": 4.23, "bonded": "Mo to 7 Mo; F to 1 Mo; F to 2 Mo"}}, "at_the_top": {"bonds_to_the_slab_Å": {"Mo1–Mo(s)": [2.45, 2.64, 2.66, 2.69, 3.0, 3.02, 3.06], "F2–Mo(s)": [2.14], "F3–Mo(s)": [1.91]}, "own_bonds_Å": {"Mo1–F2": 2.09}, "bader_charge_e": -1.07, "bader_charges_e": {"Mo1": 0.29, "F2": -0.7, "F3": -0.66}, "work_function_eV": {"clean": 4.27, "with_it": 4.74}, "d_band_centre_of_the_bonded_atoms_when_clean_eV": -0.17, "largest_move_of_a_slab_atom_Å": 0.25, "wavenumbers_cm-1": "27i 87 99 134 140 205 227 438 529", "structure_Å": "Mo1 0.00 0.00 0.89; F2 1.69 -0.31 2.08; F3 -1.97 -2.21 2.12; Mo(s) -0.04 -0.05 -1.56; Mo(s) 0.78 -2.45 -0.69; Mo(s) 1.65 1.93 -0.71; Mo(s) -2.60 0.45 -0.68; Mo(s) -1.72 -1.92 0.25; Mo(s) 2.53 -0.51 0.13; Mo(s) -0.89 2.35 0.06"}}, "run_times": ["a search for a fragment's poses with the learned potential PET-MAD (87 atoms): 805 s on 16 vCPUs (Intel Xeon).", "a search for a step's saddles with the learned potential PET-MAD (87 atoms): 464 s on 16 vCPUs (Intel Xeon).", "rev-vdW-DF2 search for a saddle and its ends in our DFT code, with the learned potential PET-MAD choosing the steps, 2 runs (87 atoms): 1,941 to 2,272 s each on 16 vCPUs (Intel Xeon).", "rev-vdW-DF2 relaxation of a slab in our DFT code (84 atoms): 71 s on 16 vCPUs (Intel Xeon).", "rev-vdW-DF2 single point on a slab in our DFT code, with a search for lower electronic states, 3 runs (84 to 87 atoms): 55 to 1,759 s each on 16 vCPUs (AMD EPYC, Intel Xeon).", "r²SCAN+rVV10 single point on a slab in our DFT code, with a search for lower electronic states, 2 runs (84 to 87 atoms): 183 to 441 s each on 16 vCPUs (AMD EPYC, Intel Xeon).", "optB88-vdW single point on a slab in our DFT code, with a search for lower electronic states, 2 runs (84 to 87 atoms): 81 to 159 s each on 16 vCPUs (Intel Xeon).", "RPBE single point on a slab in our DFT code, with a search for lower electronic states, 2 runs (84 to 87 atoms): 122 to 168 s each on 16 vCPUs (Intel Xeon).", "searches for saddles and their ends with a learned potential, and not DFT (87 atoms): 24 s on one shared H100.", "rev-vdW-DF2 force constants of an adsorbate by finite differences in our DFT code (87 atoms): 291 s on 16 vCPUs (AMD EPYC)."]}